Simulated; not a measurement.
{"reaction": "[Cu(H₂O)₆]²⁺ + C₃H₁₀N₂ ⇌ [Cu(C₃H₁₀N₂)(H₂O)₃]²⁺ + 3 H₂O", "what": "Binding of C₃H₁₀N₂, to give Cu(II) with 1 × 1,3-diaminopropane, at a net charge of +2", "ligand": {"name": "1,3-diaminopropane", "as_a_neutral_molecule": "C₃H₁₀N₂", "SMILES_without_its_movable_protons,_and_with_its_donors_numbered": "[NH2:1]CCC[NH2:2]"}, "about": "An equilibrium in water at 25 °C and infinite dilution, of the sort that decides what wet etches, cleans and polishes dissolve and keep in solution. A complex here has one central atom, and is given in its lowest form found, with whatever number of bound waters that has. Ions and ligands are crossed to fill series, so many of these species would really precipitate, polymerise or react further, or form too slowly to be seen, and none of that is considered.", "series": ["Binding of C₃H₁₀N₂, to give M(II) with 1 × 1,3-diaminopropane, at a net charge of +2", "Binding of L, with a charge of 0, to give Cu(II) with 1 × L, at a net charge of +2", "Binding of C₃H₁₀N₂, to give Cu(II) with n × 1,3-diaminopropane, at a net charge of +2"], "method": {"solvent": "There are two models of the water, both inside a continuum. The fuller one gives each solute 12 explicit outer waters, beyond any that are bound to its centre. The other has no outer waters. The continuum has no hydrogen bonds, and hydrates small or highly charged ions too weakly, so without outer waters a reaction that neutralises charge is often too favourable by many powers of ten.", "structures": "The learned potential OrbMol-v2, with a cheap continuum and corrections from DFT, searched the number of bound waters, the donors, the protons' places, the shape and the conformation. The lowest forms were then relaxed in B3LYP-D4 by PySCF, in C-PCM water with SMD's radii, with def2-SVP on H to F, def2-TZVP on heavier atoms (less the main groups' f functions), and diffuse functions on N, chalcogens and halogens. They were ranked by their free energy in ωB97M-V, the main method, less 8 kJ/mol for each bound water, which is our estimate of its gain from outer waters. The lowest was given outer waters, as were any close second and any likely form with one or two more bound waters, which may last only among outer ones. The lowest of those was then taken, by that method and the potential's vibrations, or by DFT's own where those were in doubt. It's used in every method. The model with no outer waters uses the form from which that cluster was begun, which needn't be its own lowest. Except under its clusters, a species is described below as it is with no outer waters.", "outer_waters": "The learned potential searched about 250 arrangements of the outer waters on that form, and B3LYP-D4 relaxed the whole of the likeliest cluster in which the solute keeps its protons and ligands. Its vibrations are from one-sided differences of DFT's forces, less the potential's estimate of their anharmonic error. A solute X has the chemical potential of X(H₂O)₁₂, less that of (H₂O)₁₂ at a twelfth of the liquid's concentration. One minimum so stands for the liquid's many arrangements. Bound waters may come off as it relaxes, which leaves more than 12 outer ones, and those further ones are subtracted at water's own chemical potential. The solute's conformation isn't searched again among the waters, so it may keep an inner hydrogen bond that they would really open. A free ligand, or an ion with only water's ligands, usually has the mean of two or three independent searches. Any CCSD(T) value with outer waters is ωB97M-V's, plus what CCSD(T) changes in the reaction without them, in which each proton is for this counted as H₃O⁺ less H₂O. There is none if a species has another form among the waters.", "free_energies": "All methods share the terms for nuclear motion: a rigid rotor with B3LYP-D4's unscaled harmonic vibrations, from differences of its forces, with Grimme's free-rotor entropy for modes under about 100 cm⁻¹. Small imaginary wavenumbers, which waters' nearly free turns often give, count as real. The terms include the spin's multiplicity and the symmetry number, which for a complex and its clusters is that of its donors on the nearest ideal polyhedron, halved if it's chiral and its ligand isn't. A linear complex has the whole molecule's, if that is larger. Other forms, conformers and orbital degeneracy aren't counted. Solutes are at 1 mol/L, and water is the pure liquid.", "energies": "Final energies are single points by PySCF, in the def2-TZVPD basis with density fitting, in SMD's continuum of water at 25 °C, with SMD18's radii for Br and I and at least 2 Å for each metal. Elements past Kr have def2's scalar-relativistic core potentials, and there is no other relativity, no spin–orbit coupling and no counterpoise correction. The second continuum is C-PCM, with 1.2 times the van der Waals radii (1.32 Å for H, and at least 2.4 Å for metals) and no surface tensions. The values in a vacuum are on the same structures. There most ions with two or more negative charges don't bind their last electrons, which only the basis holds in. Open shells are unrestricted. Several fillings of the centre's open shell were tried where its levels lie close.", "water": "With outer waters, a water molecule's chemical potential is the step from (H₂O)₁₂ to (H₂O)₁₃, by the means of about 16 searches of each. Without them, it's that of one molecule in the continuum, at 55.34 mol/L.", "properties": "Charges, spins and Wiberg's bond orders are of ωB97M-V's orbitals in SMD, in intrinsic atomic orbitals that are built on the free atoms' Hartree–Fock orbitals. The frontier levels are that calculation's too, where the lowest empty one is often a diffuse state, and the dipole is about the centre of mass.", "tests": "Of 464 species that were searched again with twice the starts, 13 came out over 14 kJ/mol lower with outer waters, which is 2.5 powers of ten in a constant, and 13 as much higher. The largest fall was 25 kJ/mol. Of 925 searches of outer waters on ions that had several, 1 ended over 25 kJ/mol above their middle one, or the lower of two. Such a stray is left out, but wouldn't be noticed in a complex with a ligand, which nearly always has only one. In 189 reactions with no outer waters, ωB97M-V/def2-QZVPPD was 2.9 kJ/mol from the main method on average (4.2% of their free energies' mean size). In 189 reactions with no outer waters, ωB97M-V by Psi4 was 0.9 kJ/mol from the main method on average (1.3% of their free energies' mean size).", "runs": "The runs below include those on rival forms, whose warnings needn't apply to the forms that are used."}, "doubts": ["Some of these results are doubtful; see the notes after them."], "results": [{"model": "with 12 outer waters", "equation": "[Cu(H₂O)₆]²⁺ + C₃H₁₀N₂ ⇌ [Cu(C₃H₁₀N₂)(H₂O)₃]²⁺ + 3 H₂O", "known_error": "Against 553 binding constants that were measured, or follow from measured constants, ωB97M-V's values with 12 outer waters were 2.5 powers of ten off on average (50% of their mean size), with a mean error of +1.8. The other methods' average misses were: PBE0-D3(BJ) 3.3, r²SCAN-D4 2.9, CCSD(T) 2.5 (on 131). Between like-charged cases that differ only in the ion or the ligand, the 2741 changes were off by 67% of their measured mean size, and 92% of the 1754 of a power of ten or more had the right sign. Within one oxidation state, the 2708 changes were off by 67% of their measured mean size, and 92% of the 1736 of a power of ten or more had the right sign. The check of ωB97M-V, whose marks were 2 powers of ten, 50% and 85%, was missed. For the 172 with a ligand that we class, like this one, as binding by two donors, the mean error was +2.3, with a standard deviation of 1.8. For the 78 with this case's charges, the mean error was +2.4, with a standard deviation of 1.8. For the 59 with this ion, the mean error was +2.8, with a standard deviation of 2.0. For the 2 with this ligand, the mean error was +3.4.", "scatter": "Independent searches of one solute's outer waters scatter by about 6 kJ/mol, which here is a standard deviation of about 1.3 in the value.", "log₁₀ K of binding": {"ωB97M-V": 13.9, "PBE0-D3(BJ)": 17.2, "r²SCAN-D4": 15.6}, "agreement": "The 3 methods agree in sign, and span 3.3, or 24% of ωB97M-V's value. They share the structures and the model of the water, whose errors aren't in that spread."}, {"model": "with no outer waters", "equation": "[Cu(H₂O)₆]²⁺ + C₃H₁₀N₂ ⇌ [Cu(C₃H₁₀N₂)(H₂O)₃]²⁺ + 3 H₂O", "known_error": "Against 553 binding constants that were measured, or follow from measured constants, ωB97M-V's values with no outer waters were 9.3 powers of ten off on average (185% of their mean size), with a mean error of +9.3. The other methods' average misses were: PBE0-D3(BJ) 10.0, r²SCAN-D4 10.1, LC-ωPBE-D3(BJ) 10.4, CCSD(T) 9.1 (on 188). Between like-charged cases that differ only in the ion or the ligand, the 2741 changes were off by 121% of their measured mean size, and 93% of the 1754 of a power of ten or more had the right sign. Within one oxidation state, the 2708 changes were off by 120% of their measured mean size, and 93% of the 1736 of a power of ten or more had the right sign. The check of ωB97M-V, whose marks were 2 powers of ten, 50% and 85%, was missed. For the 172 with a ligand that we class, like this one, as binding by two donors, the mean error was +9.8, with a standard deviation of 4.6. For the 78 with this case's charges, the mean error was +4.3, with a standard deviation of 3.5. For the 59 with this ion, the mean error was +9.6, with a standard deviation of 5.4. For the 2 with this ligand, the mean error was +6.6.", "log₁₀ K of binding": {"ωB97M-V": 18.1, "PBE0-D3(BJ)": 20.3, "r²SCAN-D4": 20.2, "LC-ωPBE-D3(BJ)": 22.7}, "agreement": "The 4 methods agree in sign, and span 4.6, or 25% of ωB97M-V's value. They share the structures and the model of the water, whose errors aren't in that spread.", "in_another_continuum": {"ωB97M-V in C-PCM": 18.9}}], "free_energy's_parts_kJ_per_mol": {"ωB97M-V energy in a vacuum": -96.9, "ωB97M-V SMD solvation": 19.0, "B3LYP-D4 nuclear motion, with spin and symmetry": -25.2, "total with no outer waters": -103.2, "ωB97M-V change to the model with outer waters": 23.7, "total with 12 outer waters": -79.5}, "species": [{"species": "[Cu(H₂O)₆]²⁺", "spin": "doublet", "spins_tried": ["doublet"], "ωB97M-V_⟨S²⟩": 0.751, "coordination_number": 6, "shape": "octahedral", "bonds_to_the_centre": [{"donor": "H₂O", "B3LYP-D4_lengths_Å": [2.022, 2.025, 2.027, 2.028, 2.302, 2.309], "ωB97M-V_bond_orders": [0.18, 0.18, 0.18, 0.18, 0.07, 0.07]}], "ωB97M-V_charges_e": {"Cu": 1.49, "H₂O, on average": 0.09}, "ωB97M-V_spin_on_the_centre": 0.81, "most_positive_proton": {"on": "O", "ωB97M-V_charge_e": 0.442, "B3LYP-D4_bond_length_Å": 0.973}, "ωB97M-V_levels_eV": {"highest filled": -11.1, "lowest empty": -1.126}, "ωB97M-V_dipole_D": 3.8, "ωB97M-V_SMD_solvation_energy_kJ_per_mol": -919.8, "B3LYP-D4_zero_point_energy_kJ_per_mol": 385.2, "B3LYP-D4_symmetric_stretch_of_the_bonds_to_the_centre_cm⁻¹": 373, "symmetry_number": 24, "searched": {"relaxations by the learned potential": 264, "constitutions ranked by DFT": 8, "forms that DFT began to relax": 6}, "other_forms": [{"form": "[Cu(H₂O)₅]²⁺", "spin": "doublet", "shape": "square pyramidal", "donors": {"H₂O": 5}, "free_energy_above_it_with_no_outer_waters_kJ_per_mol": {"ωB97M-V": 5.5, "PBE0-D3(BJ)": 2.9, "r²SCAN-D4": 5.8, "LC-ωPBE-D3(BJ)": -0.2}}, {"form": "[Cu(H₂O)₄]²⁺", "spin": "doublet", "shape": "square planar", "donors": {"H₂O": 4}, "free_energy_above_it_with_no_outer_waters_kJ_per_mol": {"ωB97M-V": 33.1, "PBE0-D3(BJ)": 29.0, "r²SCAN-D4": 35.6, "LC-ωPBE-D3(BJ)": 23.6}}], "its_clusters_with_outer_waters": [{"hydrogen_bonds_given_to_the_outer_waters": 12, "hydrogen_bonds_taken_from_them": 5, "ωB97M-V_charge_on_them_e": 0.58, "B3LYP-D4_bonds_to_the_centre_Å": {"H₂O": [2.018, 2.023, 2.03, 2.035, 2.403, 2.435]}, "ωB97M-V_chemical_potential_less_that_with_no_outer_waters_kJ_per_mol": -25.5}, {"hydrogen_bonds_given_to_the_outer_waters": 12, "hydrogen_bonds_taken_from_them": 4, "ωB97M-V_charge_on_them_e": 0.6, "B3LYP-D4_bonds_to_the_centre_Å": {"H₂O": [1.963, 1.994, 2.066, 2.082, 2.33, 2.508]}, "ωB97M-V_chemical_potential_less_that_with_no_outer_waters_kJ_per_mol": -27.8}, {"hydrogen_bonds_given_to_the_outer_waters": 12, "hydrogen_bonds_taken_from_them": 4, "ωB97M-V_charge_on_them_e": 0.62, "B3LYP-D4_bonds_to_the_centre_Å": {"H₂O": [2.004, 2.019, 2.022, 2.033, 2.425, 2.428]}, "ωB97M-V_chemical_potential_less_that_with_no_outer_waters_kJ_per_mol": -25.9}]}, {"species": "C₃H₁₀N₂", "spin": "singlet", "most_positive_proton": {"on": "N", "ωB97M-V_charge_e": 0.289, "B3LYP-D4_bond_length_Å": 1.022}, "ωB97M-V_most_negative_donor's_charge_e": -0.72, "ωB97M-V_levels_eV": {"highest filled": -8.864, "lowest empty": 1.436}, "ωB97M-V_dipole_D": 2.44, "ωB97M-V_SMD_solvation_energy_kJ_per_mol": -39.0, "B3LYP-D4_zero_point_energy_kJ_per_mol": 362.8, "symmetry_number": 2, "searched": {"relaxations by the learned potential": 132, "constitutions ranked by DFT": 1, "forms that DFT began to relax": 5}, "its_clusters_with_outer_waters": [{"hydrogen_bonds_given_to_the_outer_waters": 0, "hydrogen_bonds_taken_from_them": 2, "ωB97M-V_charge_on_them_e": -0.26, "ωB97M-V_chemical_potential_less_that_with_no_outer_waters_kJ_per_mol": 13.5}, {"hydrogen_bonds_given_to_the_outer_waters": 0, "hydrogen_bonds_taken_from_them": 2, "ωB97M-V_charge_on_them_e": -0.23, "ωB97M-V_chemical_potential_less_that_with_no_outer_waters_kJ_per_mol": 12.5}, {"hydrogen_bonds_given_to_the_outer_waters": 1, "hydrogen_bonds_taken_from_them": 2, "ωB97M-V_charge_on_them_e": -0.23, "ωB97M-V_chemical_potential_less_that_with_no_outer_waters_kJ_per_mol": 10.0}]}, {"species": "[Cu(C₃H₁₀N₂)(H₂O)₃]²⁺", "spin": "doublet", "spins_tried": ["doublet"], "ωB97M-V_⟨S²⟩": 0.752, "coordination_number": 5, "shape": "square pyramidal", "opposite_each_other": ["H₂O and amine N of C₃H₁₀N₂", "H₂O and amine N of C₃H₁₀N₂"], "bonds_to_the_centre": [{"donor": "amine N of C₃H₁₀N₂", "B3LYP-D4_lengths_Å": [2.01, 2.011], "ωB97M-V_bond_orders": [0.29, 0.29]}, {"donor": "H₂O", "B3LYP-D4_lengths_Å": [2.064, 2.073, 2.27], "ωB97M-V_bond_orders": [0.15, 0.15, 0.07]}], "ωB97M-V_charges_e": {"Cu": 1.37, "C₃H₁₀N₂": 0.4, "H₂O, on average": 0.08}, "ωB97M-V_spin_on_the_centre": 0.69, "most_positive_proton": {"on": "O", "ωB97M-V_charge_e": 0.44, "B3LYP-D4_bond_length_Å": 0.972}, "ωB97M-V_levels_eV": {"highest filled": -9.958, "lowest empty": -0.726}, "ωB97M-V_dipole_D": 3.96, "ωB97M-V_SMD_solvation_energy_kJ_per_mol": -847.5, "B3LYP-D4_zero_point_energy_kJ_per_mol": 573.7, "symmetry_number": 1, "searched": {"relaxations by the learned potential": 176, "constitutions ranked by DFT": 12, "forms that DFT began to relax": 9}, "other_forms": [{"form": "[Cu(C₃H₁₀N₂)(H₂O)₄]²⁺", "spin": "doublet", "shape": "octahedral", "donors": {"amine N of C₃H₁₀N₂": 2, "H₂O": 4}, "free_energy_above_it_with_no_outer_waters_kJ_per_mol": {"ωB97M-V": 0.1, "PBE0-D3(BJ)": 2.4, "r²SCAN-D4": 0.6, "LC-ωPBE-D3(BJ)": 4.9}}, {"form": "[Cu(C₃H₁₀N₂)(H₂O)₂]²⁺", "spin": "doublet", "shape": "square planar", "donors": {"amine N of C₃H₁₀N₂": 2, "H₂O": 2}, "free_energy_above_it_with_no_outer_waters_kJ_per_mol": {"ωB97M-V": 12.3, "PBE0-D3(BJ)": 9.1, "r²SCAN-D4": 12.3, "LC-ωPBE-D3(BJ)": 8.1}}], "B3LYP-D4_harmonic_wavenumbers_cm⁻¹": "119i 46 66 86 105 121 147 152 179 190 196 224 231 257 341 350 356 366 435 436 451 464 493 526 620 639 661 691 824 891 922 952 1025 1068 1084 1102 1137 1164 1249 1290 1314 1329 1371 1421 1422 1430 1462 1471 1576 1578 1580 1586 1591 3034 3051 3052 3101 3109 3113 3457 3459 3527 3529 3737 3739 3763 3811 3811 3838", "B3LYP-D4_atoms_Å": "Cu 0.000 0.000 0.000; N -1.744 0.995 -0.073; C -1.966 2.024 0.969; C -0.901 3.112 0.937; C 0.500 2.637 1.304; N 1.048 1.689 0.307; H -2.486 0.291 -0.028; H -1.816 1.422 -1.003; H -1.969 1.516 1.945; H -2.961 2.474 0.823; H -1.192 3.896 1.654; H -0.884 3.588 -0.060; H 0.491 2.128 2.280; H 1.176 3.503 1.385; H 1.991 1.403 0.586; H 1.151 2.159 -0.599; O -0.893 -1.759 -0.637; O 1.766 -1.019 -0.319; O -0.209 -0.759 2.129; H 2.407 -0.602 -0.920; H -1.133 -1.768 -1.579; H 0.551 -1.287 2.421; H -1.710 -1.990 -0.162; H -0.269 -0.035 2.772; H 1.612 -1.909 -0.678", "its_clusters_with_outer_waters": [{"hydrogen_bonds_given_to_the_outer_waters": 9, "hydrogen_bonds_taken_from_them": 1, "ωB97M-V_charge_on_them_e": 0.51, "B3LYP-D4_bonds_to_the_centre_Å": {"amine N of C₃H₁₀N₂": [2.021, 2.023], "H₂O": [2.057, 2.07, 2.221]}, "ωB97M-V_chemical_potential_less_that_with_no_outer_waters_kJ_per_mol": -17.8}], "the_first_cluster's_B3LYP-D4_atoms_Å": "Cu 0.000 0.000 0.000; N -1.593 1.222 0.231; C -1.400 2.472 0.993; C -0.315 3.356 0.389; C 1.092 2.776 0.475; N 1.246 1.557 -0.343; H -2.338 0.664 0.657; H -1.904 1.432 -0.727; H -1.141 2.204 2.028; H -2.352 3.029 1.024; H -0.320 4.318 0.924; H -0.562 3.581 -0.664; H 1.330 2.517 1.518; H 1.823 3.532 0.147; H 2.188 1.177 -0.232; H 1.137 1.774 -1.343; O -1.312 -1.570 -0.310; O 1.508 -1.205 -0.711; O 0.435 -0.299 2.158; H 1.362 -1.315 -1.684; H -1.500 -1.577 -1.293; H 1.103 -0.982 2.399; H -2.201 -1.379 0.113; H -0.363 -0.486 2.710; H 1.543 -2.115 -0.323; O -2.048 1.367 -2.762; H -2.601 1.866 -3.381; H -1.113 1.554 -3.025; O 1.669 -3.631 0.525; H 0.739 -3.945 0.651; H 2.162 -4.368 0.135; O -2.898 -3.075 2.642; H -3.322 -3.751 3.192; H -2.238 -3.546 2.079; O -1.796 -0.766 3.680; H -2.211 -1.603 3.363; H -2.449 -0.077 3.483; O -1.814 -1.355 -2.911; H -2.037 -0.391 -2.937; H -2.627 -1.846 -3.165; O 0.855 -1.197 -3.345; H 1.255 -1.731 -4.047; H -0.110 -1.412 -3.340; O 0.630 1.556 -3.295; H 0.954 2.009 -4.087; H 0.816 0.598 -3.436; O -1.012 -4.014 0.831; H -1.384 -4.713 0.270; H -1.127 -3.173 0.317; O -5.464 -1.694 -1.111; H -5.974 -0.921 -1.399; H -5.039 -2.037 -1.929; O 2.306 -2.219 2.786; H 2.198 -2.797 1.994; H 3.209 -1.873 2.728; O -4.171 -2.733 -3.378; H -4.083 -3.699 -3.331; H -4.628 -2.566 -4.219; O -3.645 -1.070 0.845; H -4.327 -1.307 0.169; H -3.631 -1.801 1.497"}], "notes_on_the_results": {"doubts": ["[Cu(C₃H₁₀N₂)(H₂O)₃]²⁺: It has an imaginary wavenumber of 119i cm⁻¹, which was counted as real, so it may not be a minimum."]}, "run_times": ["a search by a learned potential (OrbMol-v2, with a cheap continuum), with single points by B3LYP-D4 in C-PCM water in PySCF, 3 runs (3 to 19 atoms): 18 to 197 s each on 8 vCPUs (AMD EPYC).", "relaxation of the likeliest forms by B3LYP-D4 in C-PCM water, in PySCF, 2 runs (19 to 25 atoms): 199 to 597 s each on 8 vCPUs (AMD EPYC).", "a search by a learned potential (OrbMol-v2, with a cheap continuum), with single points and forces by B3LYP-D4 in C-PCM water in PySCF, 2 runs (19 to 31 atoms): 230 to 714 s each on 8 vCPUs (AMD EPYC, Intel Xeon).", "relaxation of the likeliest forms by B3LYP-D4 in C-PCM water, in PySCF, 2 runs (3 to 15 atoms): 17 to 188 s each on 4 vCPUs (AMD EPYC).", "vibrations by B3LYP-D4 in C-PCM water, in PySCF, 2 runs (3 to 15 atoms): 5 to 231 s each on 4 vCPUs (AMD EPYC).", "def2-TZVPD single points in PySCF, in four functionals in SMD water, and in ωB97M-V also in C-PCM and a vacuum, 13 runs (3 to 28 atoms): 11 to 1,285 s each on 4 vCPUs (AMD EPYC).", "vibrations by B3LYP-D4 in C-PCM water, in PySCF, 6 runs (13 to 28 atoms): 98 to 1,219 s each on 16 vCPUs (AMD EPYC, Intel Xeon).", "a search of outer waters by a learned potential (OrbMol-v2, with a cheap continuum), 8 runs (51 to 64 atoms): 737 to 1,225 s each on 32 vCPUs (AMD EPYC, Intel Xeon).", "relaxation with outer waters by B3LYP-D4 in C-PCM water, in PySCF, 6 runs (51 to 55 atoms): 582 to 1,263 s each on 16 vCPUs (AMD EPYC).", "vibrations with outer waters by B3LYP-D4 in C-PCM water, in PySCF, 16 runs (51 to 61 atoms): 1,572 to 2,990 s each on 32 vCPUs (AMD EPYC, Intel Xeon).", "def2-TZVPD single points in PySCF, in three functionals in SMD water, 6 runs (51 to 55 atoms): 637 to 1,498 s each on 16 vCPUs (AMD EPYC, Intel Xeon).", "relaxation of the likeliest forms by B3LYP-D4 in C-PCM water, in PySCF (28 atoms): 674 s on 16 vCPUs (AMD EPYC).", "relaxation with outer waters by B3LYP-D4 in C-PCM water, in PySCF, 2 runs (61 to 64 atoms): 1,344 to 1,968 s each on 32 vCPUs (AMD EPYC).", "def2-TZVPD single points in PySCF, in three functionals in SMD water, 2 runs (61 to 64 atoms): 1,021 to 1,151 s each on 32 vCPUs (AMD EPYC)."]}